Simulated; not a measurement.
{"material": "I4/mcm Mo₂B(001) on Fm-3m Ni(100)", "family": "joints between two conductors", "design": {"substrate": "Ni", "film": "Mo2B", "fit": 1}, "method": "One abrupt interface between two stoichiometric slabs in vacuum, at 0 K, with the film strained to the substrate. Indices are on the axes of each space group's standard setting. Each crystal was relaxed beforehand in r²SCAN+rVV10 in VASP. The learned potential PET-MAD ranked its faces and endings, and with D3 chose the arrangement, and but for magnetic metals and some other magnets set the film's thinning and inner displacements and each slab's far face, which DFT holds as they are. r²SCAN+rVV10 in our DFT code (PAW, 480 eV, dipole correction) relaxed up to 6 Å on each side of the interface, and the same atoms of each slab alone, for up to three pairs of endings. The values are those of the pair with the highest work of separation less the cost of its two cuts, which is the potential's less what the bare slabs gain in DFT.", "check_against_measurements": {"summary": "The works were compared with published values for 30 pairs. The 6 pairs of solid elements, whose values rest on estimated surface energies, were 0.27 J/m² off (root mean square), but the 24 of a metal on a carbide, nitride or boride, mostly measured as liquid drops and then raised by 28% (the median by which the solid metals' calculated surface energies exceed their liquids' measured surface tensions), were 1.3 J/m² too high on average, and their differences hardly beat predicting none (1.15 against 1.26 J/m²). The work functions of 41 faces, nearly all of elements, were 0.31 eV off, and 0.11 eV too low on average. Works between other compounds, and the distance, are unchecked. About a fifth of the library was added after this comparison: most of its magnets, ordered alloys and semimetals, every crystal of over 24 atoms, and those with Pr, Nd or a noble gas.", "properties": {"work of separation": {"bar": "missed, with an error in a change of 1.18 J/m², against a bar of 0.45 and 1.44 for predicting no change", "least_change_taken_as_resolved": "1.45 J/m²"}, "contact potential": {"bar": "missed, with an error in a change of 0.41 eV, against a bar of 0.30 and 0.82 for predicting no change", "least_change_taken_as_resolved": "0.45 eV"}}}, "warnings": ["Nothing tests how far the two crystals would react in time, or whether this interface could be grown. Other faces, endings or oxygen contents can give very different values."], "substrate": {"formula": "Ni", "space_group": "Fm-3m", "lattice_lengths_A": [3.469, 3.469, 3.469], "face": "(100)", "cells_in_the_ending": 1, "outer_planes_before_relaxing": "Ni, Ni at 1.7 Å", "bare_work_function_eV": 5.05}, "film": {"formula": "Mo2B", "space_group": "I4/mcm", "lattice_lengths_A": [5.533, 5.533, 4.753], "face": "(001)", "cells_in_the_ending": 1, "outer_planes_before_relaxing": "B, Mo₄ at 1.2 Å, B₂ at 2.4 Å (the cut goes through a plane of B₂, and leaves it partly filled, with B)", "on_the_relaxed_bare_face": "each element's outermost atom lies at a depth of 0.0 Å for B and 0.8 Å for Mo", "note": "The lattice lengths are the unstrained crystal's, and the bare levels the strained film's.", "bare_work_function_eV": 5.08}, "fit": "1 cell of Mo₂B(001) on 5 of Ni(100), with [100] along [01-3], in 30.1 Å² and 65 atoms; the film is strained by −0.9% and −0.9% in the plane and +0.9% along its normal", "values": {"work_of_separation_J_per_m2": 6.29, "shortest_distance_across_A": 2.09, "contact_potential_eV": 0.03}, "standard_errors": {}, "definitions": {"work_of_separation_J_per_m2": "The energy to part the interface into two relaxed slabs, with the film still strained.", "shortest_distance_across_A": "The shortest distance between an atom of the substrate and one of the film.", "contact_potential_eV": "The film's work function less the substrate's, on the bare faces that join."}, "search": ["the learned potential PET-MAD, with D3's dispersion, relaxed 48 placings of 3 pairs of endings, and has a work of separation of 6.74 J/m² for this one", "Mo₂B ends, before relaxing and in one cell of its face, in B, Mo₄ at 1.2 Å, B₂ at 2.4 Å (the cut goes through a plane of B₂, and leaves it partly filled, with B)", "in the search, ferromagnetic Ni kept its bulk's structure throughout"], "other_endings": ["in the same DFT with Mo₂B ending in Mo₄, B₂ at 1.2 Å, Mo₄ at 2.4 Å, which ranks 0.38 J/m² behind: contact potential −0.06 eV and work of separation 5.92 J/m², with a bare work function of 4.99 eV for Mo₂B and Mo–Ni nearest across (its joined cell's furthest atom, of Ni, moved 0.11 Å)", "in the same DFT with Mo₂B ending in B₂, Mo₄ at 1.2 Å, B₂ at 2.4 Å, which ranks 1.10 J/m² behind: contact potential +0.10 eV and work of separation 5.25 J/m², with a bare work function of 5.16 eV for Mo₂B and B–Ni nearest across (its joined cell's furthest atom, of B, moved 0.92 Å)"], "bonding": "shortest distance across 2.09 Å (B–Ni, the film's atom first); contacts within 1.17 times their covalent radii and 0.7 Å of both atoms' shortest: B–Ni 13.3 per nm² at 2.09 Å, Mo–Ni 39.9 per nm² at 2.54–2.70 Å", "structure": {"cell_A": [[2.453, 4.906, 0.0], [-4.906, 2.453, 0.0], [0.0, 0.0, 35.84]], "symbols": "Ni Ni Ni Ni Ni Ni Ni Ni Ni Ni Ni Ni Ni Ni Ni Ni Ni Ni Ni Ni Ni Ni Ni Ni Ni Ni Ni Ni Ni Ni Ni Ni Ni Ni Ni B Mo Mo Mo Mo B B Mo Mo Mo Mo B B Mo Mo Mo Mo B B Mo Mo Mo Mo B B Mo Mo Mo Mo B", "substrate_atoms": 35, "positions_from_the_learned_potential_A": [[-2.45, 2.45, 6.59], [-1.23, 3.68, 8.33], [-2.45, 2.45, 10.06], [-1.23, 3.68, 11.8], [-2.45, 2.45, 13.53], [-1.23, 3.68, 15.27], [-2.45, 2.45, 17.0], [-2.45, 4.91, 6.59], [-1.23, 6.13, 8.33], [-2.45, 4.91, 10.06], [-1.23, 6.13, 11.8], [-2.45, 4.91, 13.53], [-1.23, 6.13, 15.27], [-2.45, 4.91, 17.0], [0.0, 0.0, 6.59], [-3.68, 3.68, 8.33], [0.0, 0.0, 10.06], [-3.68, 3.68, 11.8], [0.0, 0.0, 13.53], [-3.68, 3.68, 15.27], [0.0, 0.0, 17.0], [0.0, 2.45, 6.59], [1.23, 3.68, 8.33], [0.0, 2.45, 10.06], [1.23, 3.68, 11.8], [0.0, 2.45, 13.53], [1.23, 3.68, 15.27], [0.0, 2.45, 17.0], [0.0, 4.91, 6.59], [-1.23, 1.23, 8.33], [0.0, 4.91, 10.06], [-1.23, 1.23, 11.8], [0.0, 4.91, 13.53], [-1.23, 1.23, 15.27], [0.0, 4.91, 17.0], [-1.22, 1.22, 29.25], [1.3, 4.06, 28.51], [-1.29, 3.3, 28.51], [-0.85, 6.06, 28.51], [-4.05, 3.75, 28.51], [-2.45, 4.91, 27.19], [-1.22, 1.23, 27.49], [-2.4, 2.81, 26.17], [-2.5, 7.01, 26.18], [0.36, 2.4, 26.18], [-0.35, 4.96, 26.18], [-1.22, 1.23, 24.75], [-2.45, 4.91, 25.19], [1.28, 4.03, 23.77], [-1.28, 3.34, 23.77], [-0.88, 6.08, 23.78], [-4.02, 3.74, 23.77], [-2.45, 4.91, 22.36], [-1.22, 1.23, 22.81], [-2.39, 2.8, 21.39], [-2.51, 7.02, 21.39], [0.34, 2.4, 21.39], [-0.34, 4.97, 21.39], [-1.22, 1.23, 19.99], [-2.45, 4.91, 20.43], [1.3, 3.97, 19.01], [-1.3, 3.39, 19.01], [-0.93, 6.06, 19.02], [-3.97, 3.75, 19.02], [-1.22, 1.23, 18.11]], "relaxed_positions_A": [[-2.45, 2.45, 6.59], [-1.23, 3.68, 8.33], [-2.45, 2.45, 10.06], [-1.23, 3.68, 11.8], [-2.45, 2.45, 13.53], [-1.23, 3.7, 15.24], [-2.48, 2.47, 16.97], [-2.45, 4.91, 6.59], [-1.23, 6.13, 8.33], [-2.45, 4.91, 10.06], [-1.23, 6.13, 11.8], [-2.45, 4.91, 13.51], [-1.25, 6.13, 15.24], [-2.45, 4.91, 17.14], [0.0, 0.0, 6.59], [-3.68, 3.68, 8.33], [0.0, 0.0, 10.06], [-3.68, 3.68, 11.8], [-0.0, -0.0, 13.53], [-3.66, 3.69, 15.24], [0.02, -0.02, 16.97], [0.0, 2.45, 6.59], [1.23, 3.68, 8.33], [0.0, 2.45, 10.06], [1.23, 3.68, 11.8], [0.0, 2.45, 13.53], [1.23, 3.66, 15.24], [0.02, 2.48, 16.97], [0.0, 4.91, 6.59], [-1.23, 1.23, 8.33], [0.0, 4.91, 10.06], [-1.23, 1.23, 11.8], [-0.0, 4.91, 13.53], [-1.23, 1.23, 15.23], [-0.02, 4.88, 16.97], [-1.23, 1.22, 29.26], [1.3, 4.05, 28.53], [-1.3, 3.3, 28.52], [-0.85, 6.06, 28.53], [-4.05, 3.75, 28.53], [-2.45, 4.91, 27.2], [-1.23, 1.22, 27.5], [-2.4, 2.81, 26.19], [-2.5, 7.0, 26.19], [0.36, 2.4, 26.19], [-0.36, 4.96, 26.19], [-1.23, 1.23, 24.76], [-2.45, 4.91, 25.2], [1.28, 4.02, 23.79], [-1.28, 3.34, 23.79], [-0.88, 6.08, 23.79], [-4.02, 3.73, 23.79], [-2.45, 4.91, 22.39], [-1.23, 1.23, 22.81], [-2.39, 2.81, 21.41], [-2.51, 7.01, 21.41], [0.35, 2.39, 21.41], [-0.35, 4.97, 21.41], [-1.23, 1.23, 20.0], [-2.45, 4.91, 20.42], [1.28, 3.99, 19.03], [-1.28, 3.37, 19.03], [-0.92, 6.08, 19.03], [-3.99, 3.73, 19.03], [-1.23, 1.23, 18.09]], "largest_force_eV_per_A": 0.014}, "run_times": ["structure search with the learned potential PET-MAD and D3 (65 atoms): 170 s on 16 vCPUs (AMD EPYC).", "r²SCAN+rVV10 relaxation of a slab in our DFT code, 7 runs (30 to 65 atoms): 32 to 422 s each on 16 vCPUs (AMD EPYC, Intel Xeon).", "r²SCAN+rVV10 single point of a slab in our DFT code, 7 runs (30 to 65 atoms): 18 to 572 s each on 16 vCPUs (AMD EPYC, Intel Xeon)."]}